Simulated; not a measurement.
{"series": "Ions by the loss of NH2 from Zr(NH2)ₙ, in the gas", "what_changes": "the number of NH2 ligands, n", "about": "These values are gathered from the members' own records, and the series may have further members that aren't given here. A pair of members is compared in the methods that have both. The methods disagree on it if two put it in opposite orders, each by more than any stated margin, and it's otherwise too close to tell if one is within that margin. Signs are counted likewise. A percentage is null where the mean size is within the margin. Agreement between methods doesn't show that they're right.", "quantities": [{"quantity": "the threshold at 0 K of dissociative attachment, with the electron on what is lost, in eV", "methods_and_checks": ["A threshold is the least energy that an electron has to bring for the parts at rest, with no barrier or resonance calculated, and a negative one means that the step gives out energy. Single points in PySCF, in a triple-zeta basis with diffuse functions (quadruple zeta for CCSD(T)), on ωB97X-D3(BJ) structures, with a shared spin–orbit shift and, unless the value is vertical, zero-point energy. A member may never have been made. Each ion has the lowest form that any start reached. Other isomers weren't searched for, and may lie lower. Thresholds of attachment aren't checked against measurements."], "members": [{"member": "e⁻ + Zr(NH2) → Zr + NH2⁻", "note": "The methods disagree on the spin of Zr(NH2): the quartet is lower in PBE0-D3(BJ) and r²SCAN-D4, by up to 0.06 eV. The relaxed Zr(NH2) is taken as the doublet in every method. In the reference determinant of B2GP-PLYP-D3(BJ), Zr(NH2) is a mixture of spins (⟨S²⟩ is 0.93, against 0.75 for a pure doublet), which makes B2GP-PLYP-D3(BJ) less sure. Its own record has more doubts.", "ωB97M-V": 3.29, "PBE0-D3(BJ)": 3.47, "r²SCAN-D4": 3.41, "B2GP-PLYP-D3(BJ)": 3.28, "CCSD(T)": 3.31}, {"member": "e⁻ + Zr(NH2)2 → Zr(NH2) + NH2⁻", "note": "The methods disagree on the spin of Zr(NH2)2: the triplet is lower in PBE0-D3(BJ) and r²SCAN-D4, by up to 0.05 eV. The relaxed Zr(NH2)2 is taken as the singlet in every method. The methods disagree on the spin of Zr(NH2): the quartet is lower in PBE0-D3(BJ) and r²SCAN-D4, by up to 0.06 eV. The relaxed Zr(NH2) is taken as the doublet in every method. Its own record has more doubts.", "ωB97M-V": 3.57, "PBE0-D3(BJ)": 3.78, "r²SCAN-D4": 3.74, "B2GP-PLYP-D3(BJ)": 3.62, "CCSD(T)": 3.47}, {"member": "e⁻ + Zr(NH2)3 → Zr(NH2)2 + NH2⁻", "note": "The methods disagree on the spin of Zr(NH2)2: the triplet is lower in PBE0-D3(BJ) and r²SCAN-D4, by up to 0.05 eV. The relaxed Zr(NH2)2 is taken as the singlet in every method. In ωB97M-V, Zr(NH2)2 is a mixture of spins (⟨S²⟩ is 0.58, against 0.00 for a pure singlet), and no energy is corrected for that.", "ωB97M-V": 3.81, "PBE0-D3(BJ)": 3.9, "r²SCAN-D4": 3.87, "B2GP-PLYP-D3(BJ)": 3.91, "CCSD(T)": 3.8}, {"member": "e⁻ + Zr(NH2)4 → Zr(NH2)3 + NH2⁻", "ωB97M-V": 3.6, "PBE0-D3(BJ)": 3.56, "r²SCAN-D4": 3.48, "B2GP-PLYP-D3(BJ)": 3.61, "CCSD(T)": 3.53}], "agreement": {"margin": 0.05, "all methods": {"on_each_member's_sign": {"agree": 4, "disagree": 0}, "on_each_pair's_order": {"agree": 5, "disagree": 1}}, "PBE0-D3(BJ) against ωB97M-V": {"on_each_member's_sign": {"agree": 4, "disagree": 0}, "on_each_pair's_order": {"agree": 5, "disagree": 0, "too_close_to_tell": 1}, "mean_difference": 0.11, "mean_absolute_difference_as_percent_of_the_mean_size": 3.6, "mean_absolute_difference_in_changes_between_members_as_percent_of_their_mean_size": 52.8}, "r²SCAN-D4 against ωB97M-V": {"on_each_member's_sign": {"agree": 4, "disagree": 0}, "on_each_pair's_order": {"agree": 5, "disagree": 0, "too_close_to_tell": 1}, "mean_difference": 0.0575, "mean_absolute_difference_as_percent_of_the_mean_size": 3.3, "mean_absolute_difference_in_changes_between_members_as_percent_of_their_mean_size": 58.5}, "B2GP-PLYP-D3(BJ) against ωB97M-V": {"on_each_member's_sign": {"agree": 4, "disagree": 0}, "on_each_pair's_order": {"agree": 5, "disagree": 0, "too_close_to_tell": 1}, "mean_difference": 0.0375, "mean_absolute_difference_as_percent_of_the_mean_size": 1.2, "mean_absolute_difference_in_changes_between_members_as_percent_of_their_mean_size": 23.3}, "CCSD(T) against ωB97M-V": {"on_each_member's_sign": {"agree": 4, "disagree": 0}, "on_each_pair's_order": {"agree": 5, "disagree": 0, "too_close_to_tell": 1}, "mean_difference": -0.04, "mean_absolute_difference_as_percent_of_the_mean_size": 1.4, "mean_absolute_difference_in_changes_between_members_as_percent_of_their_mean_size": 26.4}}}, {"quantity": "the threshold at 0 K of dissociative ionisation, in eV", "methods_and_checks": ["A threshold is the least energy that an electron has to bring for the parts at rest, with no barrier or resonance calculated, and a negative one means that the step gives out energy. Single points in PySCF, in a triple-zeta basis with diffuse functions (quadruple zeta for CCSD(T)), on ωB97X-D3(BJ) structures, with a shared spin–orbit shift and, unless the value is vertical, zero-point energy. A member may never have been made. Each ion has the lowest form that any start reached. Other isomers weren't searched for, and may lie lower. The check that follows covers only the members that are marked as within it. On 16 measured thresholds of dissociative ionisation (of halomethanes, three hydrides and three carbonyls), ωB97M-V is off by a mean of 0.25 eV (2.1%), which passes the limit of 3% that was set beforehand, as do its trends."], "members": [{"member": "e⁻ + Zr(NH2) → Zr⁺ + NH2 + 2 e⁻", "note": "The methods disagree on the spin of Zr(NH2): the quartet is lower in PBE0-D3(BJ) and r²SCAN-D4, by up to 0.06 eV. The relaxed Zr(NH2) is taken as the doublet in every method. In the reference determinant of B2GP-PLYP-D3(BJ), Zr(NH2) is a mixture of spins (⟨S²⟩ is 0.93, against 0.75 for a pure doublet), which makes B2GP-PLYP-D3(BJ) less sure. Its own record has more doubts.", "ωB97M-V": 10.52, "PBE0-D3(BJ)": 10.33, "r²SCAN-D4": 10.31, "B2GP-PLYP-D3(BJ)": 10.45, "CCSD(T)": 10.66}, {"member": "e⁻ + Zr(NH2)2 → Zr(NH2)⁺ + NH2 + 2 e⁻", "note": "The methods disagree on the spin of Zr(NH2)2: the triplet is lower in PBE0-D3(BJ) and r²SCAN-D4, by up to 0.05 eV. The relaxed Zr(NH2)2 is taken as the singlet in every method. In ωB97M-V, Zr(NH2)2 is a mixture of spins (⟨S²⟩ is 0.58, against 0.00 for a pure singlet), and no energy is corrected for that.", "ωB97M-V": 10.31, "PBE0-D3(BJ)": 10.21, "r²SCAN-D4": 10.15, "B2GP-PLYP-D3(BJ)": 10.27, "CCSD(T)": 10.43}, {"member": "e⁻ + Zr(NH2)3 → Zr(NH2)2⁺ + NH2 + 2 e⁻", "ωB97M-V": 10.46, "PBE0-D3(BJ)": 10.37, "r²SCAN-D4": 10.32, "B2GP-PLYP-D3(BJ)": 10.47, "CCSD(T)": 10.57}, {"member": "e⁻ + Zr(NH2)4 → Zr(NH2)3⁺ + NH2 + 2 e⁻", "ωB97M-V": 9.99, "PBE0-D3(BJ)": 9.82, "r²SCAN-D4": 9.76, "B2GP-PLYP-D3(BJ)": 9.99, "CCSD(T)": 10.07}], "agreement": {"margin": 0.05, "all methods": {"on_each_member's_sign": {"agree": 4, "disagree": 0}, "on_each_pair's_order": {"agree": 5, "disagree": 0, "too_close_to_tell": 1}}, "PBE0-D3(BJ) against ωB97M-V": {"on_each_member's_sign": {"agree": 4, "disagree": 0}, "on_each_pair's_order": {"agree": 5, "disagree": 0, "too_close_to_tell": 1}, "mean_difference": -0.138, "mean_absolute_difference_as_percent_of_the_mean_size": 1.3, "mean_absolute_difference_in_changes_between_members_as_percent_of_their_mean_size": 21.3}, "r²SCAN-D4 against ωB97M-V": {"on_each_member's_sign": {"agree": 4, "disagree": 0}, "on_each_pair's_order": {"agree": 5, "disagree": 0, "too_close_to_tell": 1}, "mean_difference": -0.185, "mean_absolute_difference_as_percent_of_the_mean_size": 1.8, "mean_absolute_difference_in_changes_between_members_as_percent_of_their_mean_size": 18.4}, "B2GP-PLYP-D3(BJ) against ωB97M-V": {"on_each_member's_sign": {"agree": 4, "disagree": 0}, "on_each_pair's_order": {"agree": 5, "disagree": 0, "too_close_to_tell": 1}, "mean_difference": -0.025, "mean_absolute_difference_as_percent_of_the_mean_size": 0.3, "mean_absolute_difference_in_changes_between_members_as_percent_of_their_mean_size": 16.1}, "CCSD(T) against ωB97M-V": {"on_each_member's_sign": {"agree": 4, "disagree": 0}, "on_each_pair's_order": {"agree": 6, "disagree": 0}, "mean_difference": 0.112, "mean_absolute_difference_as_percent_of_the_mean_size": 1.1, "mean_absolute_difference_in_changes_between_members_as_percent_of_their_mean_size": 10.9}}}, {"quantity": "the threshold at 0 K of dissociative attachment, with the electron on what remains, in eV", "methods_and_checks": ["A threshold is the least energy that an electron has to bring for the parts at rest, with no barrier or resonance calculated, and a negative one means that the step gives out energy. Single points in PySCF, in a triple-zeta basis with diffuse functions (quadruple zeta for CCSD(T)), on ωB97X-D3(BJ) structures, with a shared spin–orbit shift and, unless the value is vertical, zero-point energy. A member may never have been made. Each ion has the lowest form that any start reached. Other isomers weren't searched for, and may lie lower. Thresholds of attachment aren't checked against measurements."], "members": [{"member": "e⁻ + Zr(NH2) → Zr⁻ + NH2", "note": "The methods disagree on the spin of Zr(NH2): the quartet is lower in PBE0-D3(BJ) and r²SCAN-D4, by up to 0.06 eV. The relaxed Zr(NH2) is taken as the doublet in every method. In the reference determinant of B2GP-PLYP-D3(BJ), Zr(NH2) is a mixture of spins (⟨S²⟩ is 0.93, against 0.75 for a pure doublet), which makes B2GP-PLYP-D3(BJ) less sure. Its own record has more doubts.", "ωB97M-V": 3.67, "PBE0-D3(BJ)": 3.4, "r²SCAN-D4": 3.28, "B2GP-PLYP-D3(BJ)": 3.73, "CCSD(T)": 3.72}, {"member": "e⁻ + Zr(NH2)2 → Zr(NH2)⁻ + NH2", "note": "The methods disagree on the spin of Zr(NH2)2: the triplet is lower in PBE0-D3(BJ) and r²SCAN-D4, by up to 0.05 eV. The relaxed Zr(NH2)2 is taken as the singlet in every method. In ωB97M-V, Zr(NH2)2 is a mixture of spins (⟨S²⟩ is 0.58, against 0.00 for a pure singlet), and no energy is corrected for that. Its own record has more doubts.", "ωB97M-V": 3.81, "PBE0-D3(BJ)": 3.75, "r²SCAN-D4": 3.7, "B2GP-PLYP-D3(BJ)": 3.87, "CCSD(T)": 3.75}, {"member": "e⁻ + Zr(NH2)3 → Zr(NH2)2⁻ + NH2", "note": "In the reference determinant of B2GP-PLYP-D3(BJ), Zr(NH2)2⁻ is a mixture of spins (⟨S²⟩ is 0.95, against 0.75 for a pure doublet), which makes B2GP-PLYP-D3(BJ) less sure.", "ωB97M-V": 4.0, "PBE0-D3(BJ)": 3.99, "r²SCAN-D4": 4.0, "B2GP-PLYP-D3(BJ)": 4.05, "CCSD(T)": 3.9}, {"member": "e⁻ + Zr(NH2)4 → Zr(NH2)3⁻ + NH2", "ωB97M-V": 4.19, "PBE0-D3(BJ)": 4.07, "r²SCAN-D4": 4.03, "B2GP-PLYP-D3(BJ)": 4.06, "CCSD(T)": 3.95}], "agreement": {"margin": 0.05, "all methods": {"on_each_member's_sign": {"agree": 4, "disagree": 0}, "on_each_pair's_order": {"agree": 4, "disagree": 0, "too_close_to_tell": 2}}, "PBE0-D3(BJ) against ωB97M-V": {"on_each_member's_sign": {"agree": 4, "disagree": 0}, "on_each_pair's_order": {"agree": 6, "disagree": 0}, "mean_difference": -0.115, "mean_absolute_difference_as_percent_of_the_mean_size": 2.9, "mean_absolute_difference_in_changes_between_members_as_percent_of_their_mean_size": 48.0}, "r²SCAN-D4 against ωB97M-V": {"on_each_member's_sign": {"agree": 4, "disagree": 0}, "on_each_pair's_order": {"agree": 5, "disagree": 0, "too_close_to_tell": 1}, "mean_difference": -0.165, "mean_absolute_difference_as_percent_of_the_mean_size": 4.2, "mean_absolute_difference_in_changes_between_members_as_percent_of_their_mean_size": 69.7}, "B2GP-PLYP-D3(BJ) against ωB97M-V": {"on_each_member's_sign": {"agree": 4, "disagree": 0}, "on_each_pair's_order": {"agree": 5, "disagree": 0, "too_close_to_tell": 1}, "mean_difference": 0.01, "mean_absolute_difference_as_percent_of_the_mean_size": 1.9, "mean_absolute_difference_in_changes_between_members_as_percent_of_their_mean_size": 33.1}, "CCSD(T) against ωB97M-V": {"on_each_member's_sign": {"agree": 4, "disagree": 0}, "on_each_pair's_order": {"agree": 4, "disagree": 0, "too_close_to_tell": 2}, "mean_difference": -0.0875, "mean_absolute_difference_as_percent_of_the_mean_size": 2.9, "mean_absolute_difference_in_changes_between_members_as_percent_of_their_mean_size": 52.0}}}]}